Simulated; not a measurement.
{"material": "P4₂/mnm RuO₂(100) on Im-3m W(110)", "family": "joints between two conductors", "design": {"substrate": "W", "film": "RuO2", "fit": 1}, "method": "One abrupt interface between two stoichiometric slabs in vacuum, at 0 K, with the film strained to the substrate. Indices are on the axes of each space group's standard setting. Each crystal was relaxed beforehand in r²SCAN+rVV10 in VASP. The learned potential PET-MAD ranked its faces and endings, and with D3 chose the arrangement, and but for magnetic metals and some other magnets set the film's thinning and inner displacements and each slab's far face, which DFT holds as they are. r²SCAN+rVV10 in our DFT code (PAW, 480 eV, dipole correction) relaxed up to 6 Å on each side of the interface, and the same atoms of each slab alone, for up to three pairs of endings. The values are those of the pair with the highest work of separation less the cost of its two cuts, which is the potential's less what the bare slabs gain in DFT.", "check_against_measurements": {"summary": "The works were compared with published values for 30 pairs. The 6 pairs of solid elements, whose values rest on estimated surface energies, were 0.27 J/m² off (root mean square), but the 24 of a metal on a carbide, nitride or boride, mostly measured as liquid drops and then raised by 28% (the median by which the solid metals' calculated surface energies exceed their liquids' measured surface tensions), were 1.3 J/m² too high on average, and their differences hardly beat predicting none (1.15 against 1.26 J/m²). The work functions of 41 faces, nearly all of elements, were 0.31 eV off, and 0.11 eV too low on average. Works between other compounds, and the distance, are unchecked. About a fifth of the library was added after this comparison: most of its magnets, ordered alloys and semimetals, every crystal of over 24 atoms, and those with Pr, Nd or a noble gas.", "properties": {"work of separation": {"bar": "missed, with an error in a change of 1.18 J/m², against a bar of 0.45 and 1.44 for predicting no change", "least_change_taken_as_resolved": "1.45 J/m²"}, "contact potential": {"bar": "missed, with an error in a change of 0.41 eV, against a bar of 0.30 and 0.82 for predicting no change", "least_change_taken_as_resolved": "0.45 eV"}}}, "warnings": ["Nothing tests how far the two crystals would react in time, or whether this interface could be grown. Other faces, endings or oxygen contents can give very different values."], "substrate": {"formula": "W", "space_group": "Im-3m", "lattice_lengths_A": [3.159, 3.159, 3.159], "face": "(110)", "cells_in_the_ending": 1, "outer_planes_before_relaxing": "W, W at 2.2 Å", "bare_work_function_eV": 4.97}, "film": {"formula": "RuO2", "space_group": "P4_2/mnm", "lattice_lengths_A": [4.469, 4.469, 3.11], "face": "(100)", "cells_in_the_ending": 1, "outer_planes_before_relaxing": "O, Ru at 0.9 Å, O at 1.7 Å, O at 2.2 Å", "on_the_relaxed_bare_face": "each element's outermost atom lies at a depth of 0.0 Å for O and 0.9 Å for Ru", "note": "The lattice lengths are the unstrained crystal's, and the bare levels the strained film's.", "bare_work_function_eV": 5.76}, "fit": "1 cell of RuO₂(100) on 2 of W(110), with [001] along [001], in 14.1 Å² and 30 atoms; the film is strained by +1.6% and +0.0% in the plane and −1.3% along its normal", "values": {"work_of_separation_J_per_m2": 4.94, "shortest_distance_across_A": 2.04, "contact_potential_eV": 0.79}, "standard_errors": {}, "definitions": {"work_of_separation_J_per_m2": "The energy to part the interface into two relaxed slabs, with the film still strained.", "shortest_distance_across_A": "The shortest distance between an atom of the substrate and one of the film.", "contact_potential_eV": "The film's work function less the substrate's, on the bare faces that join."}, "search": ["the learned potential PET-MAD, with D3's dispersion, relaxed 32 placings, and has a work of separation of 4.65 J/m² for this one", "RuO₂ ends, before relaxing and in one cell of its face, in O, Ru at 0.9 Å, O at 1.7 Å, O at 2.2 Å"], "other_endings": [], "bonding": "shortest distance across 2.04 Å (O–W, the film's atom first); contacts within 1.17 times their covalent radii and 0.7 Å of both atoms' shortest: O–W 21.3 per nm² at 2.04–2.17 Å, Ru–W 14.2 per nm² at 2.71 Å", "structure": {"cell_A": [[1.824, 2.579, 0.0], [-3.648, 2.579, 0.0], [0.0, 0.0, 38.4]], "symbols": "W W W W W W W W W W W W O Ru O O Ru O O Ru O O Ru O O Ru O O Ru O", "substrate_atoms": 12, "positions_from_the_learned_potential_A": [[0.91, 1.29, 6.58], [-3.65, 2.58, 8.73], [0.91, 1.29, 10.96], [1.82, 2.58, 13.19], [0.9, 1.3, 15.45], [1.65, 2.66, 17.72], [-1.82, 1.29, 6.58], [-0.91, 2.58, 8.73], [-1.82, 1.29, 10.96], [-0.91, 2.58, 13.19], [-1.83, 1.3, 15.39], [-0.94, 2.59, 17.56], [-0.7, 0.51, 31.82], [0.67, 1.48, 30.91], [-3.11, 2.21, 30.06], [-0.4, 2.23, 29.56], [-2.0, 1.43, 28.68], [-1.77, 3.2, 27.81], [-0.86, 0.63, 27.34], [0.73, 1.43, 26.47], [-3.16, 2.26, 25.57], [-0.43, 2.26, 25.16], [-2.01, 1.44, 24.26], [-1.79, 3.22, 23.41], [-0.88, 0.65, 22.9], [0.75, 1.42, 22.05], [-3.08, 2.2, 21.25], [-0.34, 2.19, 20.59], [-1.98, 1.41, 19.77], [-2.11, 3.45, 18.99]], "relaxed_positions_A": [[0.91, 1.29, 6.58], [-3.65, 2.58, 8.73], [0.91, 1.29, 10.96], [1.82, 2.58, 13.19], [0.9, 1.3, 15.45], [1.7, 2.67, 17.73], [-1.82, 1.29, 6.58], [-0.91, 2.58, 8.73], [-1.82, 1.29, 10.96], [-0.91, 2.58, 13.19], [-1.85, 1.31, 15.41], [-0.94, 2.61, 17.58], [-0.76, 0.53, 31.78], [0.61, 1.5, 30.86], [-3.17, 2.24, 30.01], [-0.46, 2.26, 29.51], [-2.06, 1.46, 28.64], [-1.84, 3.23, 27.76], [-0.93, 0.65, 27.3], [0.67, 1.46, 26.42], [-3.22, 2.29, 25.52], [-0.49, 2.28, 25.11], [-2.08, 1.48, 24.22], [-1.86, 3.26, 23.36], [-0.96, 0.68, 22.86], [0.68, 1.46, 22.02], [-3.15, 2.23, 21.23], [-0.39, 2.22, 20.58], [-2.05, 1.45, 19.76], [-2.17, 3.47, 18.95]], "largest_force_eV_per_A": 0.018}, "run_times": ["structure search with the learned potential PET-MAD and D3 (30 atoms): 57 s on 16 vCPUs (AMD EPYC).", "r²SCAN+rVV10 relaxation of a slab in our DFT code, 3 runs (12 to 30 atoms): 23 to 61 s each on 16 vCPUs (AMD EPYC).", "r²SCAN+rVV10 single point of a slab in our DFT code, 3 runs (12 to 30 atoms): 11 to 67 s each on 16 vCPUs (AMD EPYC, Intel Xeon)."]}